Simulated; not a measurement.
{"title": "A matched pair for the selective deposition of HfO₂: Hf(NMe₂)₄, with tBuCOOH as the inhibitor, on Cu(111) and on SiO₂", "precursor": "Hf(NMe₂)₄ [tetrakis(dimethylamido)hafnium]", "inhibitor": "tBuCOOH [pivalic acid]", "co-reactant": "H₂O [water]", "series": ["Selective deposition: Hf(NMe₂)₄ [tetrakis(dimethylamido)hafnium], after each inhibitor, on two surfaces. The first is bare Cu(111), and the second is amorphous SiO₂ with 4.1 OH per nm²"], "method": "Plane-wave PAW DFT, on periodic slabs. Learned potentials quenched any glass and proposed the poses and paths, and r²SCAN+rVV10 refined the lowest, so it gives the structures, bond lengths and charges. The other functionals' energies are single points on those structures, with hybrids only where the slab has a gap. A lower pose or path may exist, and only a few sorts of first reaction were searched. On a layer those were up to three sorts at what is left of the surface, and one attack on the inhibitor.", "known_errors": "Such calculations failed our test of whether they predict a measured selectivity. A kinetic rule, which we fixed beforehand, turned their energies into a call of growth on one surface, on the other, or with no selectivity. It was right for 22 of 50 published cases (44%), where always saying “no selectivity” is right for 25. Of the 25 selective cases it got 6 and had 3 backwards, and it called 9 of the other 25 selective. Where all the functionals agreed it was right for 19 of 38. On 24 further cases it got 11, as does that same guess. This tests the slabs, the energies and that rule together, and says nothing of any one energy's accuracy. The simpler comparisons of rates that are given here weren't tested themselves, and neither they nor the methods' agreement should be read as a forecast of whether or where a film grows. Each surface is one small, ideal patch, which is taken to stay as it is. A rate is that of the most reactive site that was found, however scarce, so a face with few such sites can seem as reactive as one with many. Steps, grain boundaries, dirt, later reactions, the precursor's decomposition in the gas and the growth of nuclei are left out, so a ratio of first steps' rates isn't a film's selectivity. This method's transition states missed our check against measurements: r²SCAN+rVV10 put 18 of 19, mostly of small molecules on silicon and metals, lower against the gas than experiments do, and was off by 0.38 eV on average (76% of their mean size, or 3.7 decades in a rate at 250 °C), and rev-vdW-DF2 by 0.30 eV (59%). A second check judged r²SCAN+rVV10's mean errors by pass marks that we fixed beforehand. Its measurements are mostly of small molecules, and its desorptions mostly of weakly bound ones, near 200 K. The 55 free-energy barriers to desorption from metals were 22% off, mostly too high, which passes, but is no better than guessing one value for all (rev-vdW-DF2 was 30% off, mostly too low, and misses). Without Au and Ag r²SCAN+rVV10's error is 32%, which would miss. The 31 on bare oxides and graphite were 18% off, which passes (rev-vdW-DF2 was 29% off, and misses). The 20 prefactors of desorption were 1.5 decades off, mostly too high, which only just passes, but is no better than guessing one value for all. The 16 free-energy barriers to a first reaction on metals were 26% off, mostly too low, which misses (rev-vdW-DF2 was 26% off, mostly too low, and misses). The 14 free-energy barriers to a layer's decomposition on metals were 51% off, mostly too high, which misses, and is no better than guessing one value for all (rev-vdW-DF2 was 50% off, and misses). The worst was four times too high, in a perfect layer that left its fragments no free site, and 3 more layers gave no value. The 10 chances that a precursor reacts at a collision were 4.2 decades off, too high in 8, which misses, and is no better than guessing one value for all (rev-vdW-DF2 was 4.0 decades off, too high in 8, and misses). About half of those references are our estimates from the dose that saturates a face, whereas the calculation is for its best site. The 12 chances that H₂ or CH₄ reacts at a collision with a metal were 1.6 decades off, too high in 12, which passes (rev-vdW-DF2 was 1.0 decades off, too high in 10, and passes). The 43 full layers' densities were 27% off, which misses. On metals the outcome was right for 42 of 43 molecules that react on heating, and 18 of 27 that leave whole, which misses. Another 5 of its slowest cases hadn't ended. No rate was checked for a precursor of Mo, Ru or Hf, on a native oxide, or for any precursor on a layer. The SiO₂ slab isn't in its lowest form. The values here count from the slab as it was prepared, unless they say otherwise.", "definitions": "Energies are electronic ones, in eV, with no zero-point term. A binding energy, a top and a reaction energy count from the surface and the molecule apart, and are negative where they lie lower. A reaction's top is its highest saddle, or what stands in for one, and its products may lie higher still. Its barrier is that top above the whole molecule's bound state, as it's given. No barrier was searched between that state and the gas or a path's start, so the desorption barrier is taken as the binding's size. A reaction's values are those of the site where its path was followed, and its product may lie lower at another. A table of the fastest reaction's rates takes each method's own fastest at each temperature. But on a layer each reaction's way in from the gas was followed too, and gives the top where it's the harder step. A layer's loss counts from the intact layer, with any co-reactant apart. It's that of one of the better-held molecules, so a weaker one may go sooner, and the last ones later. A method that has no value for it is given r²SCAN+rVV10's in the fates. Those and the uptakes are a freshly dosed layer's, before any co-reactant. A star marks what is bound to the surface, and ·H a molecule or ligand that has taken up a hydrogen.", "rates": {"about": "Rates are by transition-state theory, from each named method's energies on r²SCAN+rVV10's structures, with a value for each temperature. The spread is the range of the methods' logarithms. rev-vdW-DF2 and optB88-vdW are close kin, so their agreement shows little. Gases are ideal, with their translation, rigid rotation, symmetry number and spin. Calculated vibrations are r²SCAN+rVV10's harmonic ones, of the whole molecule and of the surface's light atoms that it engages. A small imaginary one counts as real, and any under 50 cm⁻¹ is raised to that. Estimated vibrations come from a rule of ours, which turns a gas's rigid motions into soft vibrations and is fitted to calculated ones, so their prefactors are only typical ones. On 919 calculated states, most of them outside that fit, it misses the free energy's thermal part by 12% on average (about 13-fold in a rate at 280 °C), and by far more with bulky ligands, so it's shifted to match a like calculated state where there is one. For a bulky precursor that is bonded or reacting on an insulator's layer, that shift instead comes from fits of ours to how tightly its structure is held, made on about 4,000 calculated states. With each face left out in turn, they miss those states' thermal part by 5% on average (about threefold in a rate at 250 °C). They're less sure in the most crowded states, and at a top that is no saddle. On a conductor's layer the same fits are used, and are less sure, since they were made on insulators. They're corrected there by half of their mean miss on the clean face, for that precursor or else for others. Every site is taken to cover 0.2 nm², to match the calculated one, to ignore its neighbours and to trap each molecule that strikes it while it's empty. Desorption follows from that by detailed balance. “At once” marks a constant over kT/h, about 10¹³ s⁻¹, where this theory fails and no spread is given. A reaction's rate is how fast an unreacted site is converted for good, if that were its only reaction. A product can fall back until its by-product leaves, or until a further step uses it up, which is assumed to take a second. Only the time that a site spends unreacted is counted, so a rate can exceed that step's. A layer's group that leaves as a molecule counts as lost only once it's in the gas. An H atom that splits off an arriving molecule on a metal is assumed not to return. The rate includes the wait for a molecule, so it can't exceed the collisions, and methods that all reach that limit may still differ on the barrier. Tunnelling, other conformers and a weakly bound molecule's free gliding are left out, so the spread isn't the whole error. These are single steps on an ideal face, and not rates of growth.", "celsius": [150, 250, 350], "pressures_Pa": {"inhibitor": 100, "co-reactant": 100}}, "surfaces": {"Cu(111)": {"is": "bare Cu(111)", "work_function_eV": {"r²SCAN+rVV10": 4.93}}, "SiO₂": {"is": "amorphous SiO₂ with 4.1 OH per nm²", "note": "This is one patch of 1.5 nm² of one glass, whose sites differ from each other and from other patches'. It has strained small rings, and hollows about 5 Å deep.", "slab's_band_edges_from_the_vacuum_eV": {"r²SCAN+rVV10": {"highest_filled": -8.15, "lowest_empty": -1.93}, "HSE06-D3(BJ)": {"highest_filled": -9.09, "lowest_empty": -1.75}}}}, "precursor_on_the_clean_surfaces": {"Cu(111)": "It isn't given here.", "SiO₂": "It isn't given here."}, "inhibitor_on_the_clean_surfaces": {"Cu(111)": {"cell": "0.88 nm², 64 atoms before the gas, 4×4 k-points and 540 eV", "whole_molecule": {"held_by": "1 bond between its O and the face's Cu", "shortest_distances_Å": {"its O to the face's Cu": 2.08}, "bader_charge_of_the_bound_molecule_e": -0.04, "binding_energy_eV": {"r²SCAN+rVV10": -0.83, "rev-vdW-DF2": -0.59, "optB88-vdW": -0.7, "spread": "0.24 eV (29%)"}, "vibrations": "calculated", "desorption": {"log10_prefactor_per_second_at_250_C": 16.8, "log10_rate_constant_per_second": {"r²SCAN+rVV10": [7.9, 9.6, 10.8], "rev-vdW-DF2": [10.8, 12.0, 12.7], "optB88-vdW": [9.5, 10.9, 11.8], "spread": [2.9, 2.4, 1.9]}}}, "fastest_reaction_by_r²SCAN+rVV10_at_250_C": {"equation": "tBuCOOH → O₂CtBu* + H*, by O–H scission", "doubts": ["Some of these results are doubtful; see the notes after them."], "sort": "scission of its O–H bond", "lengths_at_its_top_Å": {"O–H, parting": 1.44}, "bader_charge_of_the_gas's_atoms_at_its_end_e": -0.95, "reaction_energy_eV": {"rev-vdW-DF2": -0.85, "optB88-vdW": -0.96}, "vibrations": "calculated", "log10_prefactor_per_second_at_250_C": 12.8, "notes_on_the_results": {"doubts": ["By r²SCAN+rVV10 at 250 °C its H could return within a second, so its rate holds only if that H is carried off."]}}, "other_reactions": [{"equation": "tBuCOOH → C₅H₉O₂* + H*, by C–H scission", "doubts": ["Some of these results are doubtful; see the notes after them."], "r²SCAN+rVV10": {"reaction_energy_eV": -0.01}, "notes_on_the_results": {"doubts": ["Its reaction energy is that of a lower form of the product, to which no way was calculated."]}}]}, "SiO₂": {"cell": "1.45 nm², 101 atoms before the gas, 1×1 k-points and 540 eV", "whole_molecule": {"held_by": "2 hydrogen bonds between its O and the face's H and 1 hydrogen bond between its H and the face's O", "shortest_distances_Å": {"its O to the face's H": 1.74, "its H to the face's O": 1.83}, "bader_charge_of_the_bound_molecule_e": 0.04, "binding_energy_eV": {"r²SCAN+rVV10": -1.32, "rev-vdW-DF2": -1.24, "optB88-vdW": -1.47, "HSE06-D3(BJ)": -1.36}, "vibrations": "calculated", "desorption": {"log10_prefactor_per_second_at_250_C": 18.7, "log10_rate_constant_per_second": {"r²SCAN+rVV10": [4.1, 6.9, 8.8], "rev-vdW-DF2": [5.1, 7.7, 9.5], "optB88-vdW": [2.3, 5.4, 7.6], "HSE06-D3(BJ)": [3.6, 6.5, 8.5], "ωB97M-V": [4.4, 7.1, 8.9], "spread": [2.8, 2.3, 1.9]}}}, "fastest_reaction_by_r²SCAN+rVV10_at_250_C": {"equation": "OH* + tBuCOOH → O₂CtBu* + H₂O", "doubts": ["Some of these results are doubtful; see the notes after them."], "sort": "condensation of its O–H with the face's O–H group", "lengths_at_its_top_Å": {"O–H, parting": 1.03, "Si–O, parting": 1.71, "H–O, forming": 1.47, "Si–O, forming": 1.99}, "reaction_energy_with_the_by_product_in_the_gas_eV": {"r²SCAN+rVV10": -0.14, "rev-vdW-DF2": -0.07, "optB88-vdW": -0.25, "HSE06-D3(BJ)": -0.16, "ωB97M-V": -0.2, "spread": "0.18 eV (129%)"}, "the_same_with_the_product_settled_to_a_lower_form_which_the_rates_do_not_use_eV": {"r²SCAN+rVV10": -0.32, "rev-vdW-DF2": -0.26, "optB88-vdW": -0.41, "HSE06-D3(BJ)": -0.36, "ωB97M-V": -0.37, "spread": "0.15 eV (47%)"}, "desorption_barrier_of_the_by_product_eV": {"r²SCAN+rVV10": 0.33, "optB88-vdW": 0.33, "ωB97M-V": 0.3}, "vibrations": "calculated", "log10_prefactor_per_second_at_250_C": 12.5, "notes_on_the_results": {"doubts": ["One of its bonds parts where no saddle was located, so its saddle is that of another stage."]}}, "other_reactions": [{"equation": "tBuCOOH → O₂CtBu* + H*, by O–H scission, opening one of the face's Si–O bonds", "doubts": ["Some of these results are doubtful; see the notes after them."], "r²SCAN+rVV10": {"reaction_energy_eV": -0.81}, "notes_on_the_results": {"doubts": ["At 250 °C its product mostly falls back.", "Its reaction energy is that of a lower form of the product, to which no way was calculated."]}}]}}, "inhibitor_layers": {"Cu(111)": {"form": "a layer of C₅H₉O₂ from tBuCOOH, held by O–Cu bonds (tBuCOOH → C₅H₉O₂* + ½ H₂)", "molecules_in_the_cell": 5, "molecules_per_nm2": 3.4, "height_Å": 5.7, "bonds_to_the_face": {"O–Cu": {"for_each_molecule": 2.0, "mean_Å": 1.98}}, "share_of_the_face_hidden_from_above": 0.88, "widest_opening_from_above_Å": 1.9, "widest_opening_with_one_missing_Å": 3.7, "energy_of_adding_the_first_eV": {"r²SCAN+rVV10": -0.93, "rev-vdW-DF2": -0.63, "optB88-vdW": -0.78, "spread": "0.30 eV (32%)"}, "loss_by_heat": {"equation": "C₅H₉O₂* → C₅H₉O* + O*", "doubts": ["An acid's layer on a metal may also decompose by C–H scission, which wasn't searched, and so may go far sooner than this.", "Some of these results are doubtful; see the notes after them."], "reaction_energy_eV": {"r²SCAN+rVV10": 1.45, "rev-vdW-DF2": 1.62, "optB88-vdW": 1.66, "spread": "0.21 eV (14%)"}, "vibrations": "calculated and estimated", "log10_rate_of_crossing_its_top_per_molecule_per_second": {"r²SCAN+rVV10": [-7.3, -3.4, -0.7], "rev-vdW-DF2": [-7.8, -3.8, -1.1], "optB88-vdW": [-8.4, -4.3, -1.5], "spread": [1.1, 0.9, 0.8]}, "notes_on_the_results": {"doubts": ["By r²SCAN+rVV10 at 250 °C its product mostly falls back, so its rate of crossing is an upper limit on its decomposing by this path.", "In C₅H₉O₂* → C₅H₉O* + O* nothing was followed to the gas. Its products lie where the path ended, which may be far above their lowest places. So the molecule may decompose nearly as fast as it crosses that top."]}}, "loss_by_H₂O": {"equation": "C₅H₉O₂* + H₂O → tBuCOOH + OH*", "doubts": ["Some of these results are doubtful; see the notes after them."], "note": "In r²SCAN+rVV10 its top is crossed far faster than this, and the rate is set by the escape of what leaves.", "reaction_energy_with_the_by_product_adsorbed_eV": {"r²SCAN+rVV10": -0.39, "rev-vdW-DF2": -0.25, "optB88-vdW": -0.31, "spread": "0.14 eV (36%)"}, "vibrations": "calculated", "notes_on_the_results": {"doubts": ["A stretch of its way has no located saddle, and a higher one may lie there."]}}}, "SiO₂": {"form": "a layer of C₅H₉O₂ from tBuCOOH, held by O–Si bonds, in place of some of the face's OH (tBuCOOH + OH* → C₅H₉O₂* + H₂O)", "molecules_in_the_cell": 4, "molecules_per_nm2": 2.8, "height_Å": 3.9, "bonds_to_the_face": {"O–Si": {"for_each_molecule": 1.0, "mean_Å": 1.65}}, "hydrogen_bonds": {"the face's O–H to its O": {"for_each_molecule": 0.2, "mean_Å": 1.72}}, "share_of_the_face_hidden_from_above": 0.78, "widest_opening_from_above_Å": 2.5, "widest_opening_with_one_missing_Å": 5.6, "face's_protons_left_in_the_cell": {"O–H": 2}, "energy_of_adding_the_first_eV": {"r²SCAN+rVV10": -0.32, "rev-vdW-DF2": -0.27, "optB88-vdW": -0.41, "HSE06-D3(BJ)": -0.35, "ωB97M-V": -0.37, "spread": "0.14 eV (44%)"}, "loss_by_heat": {"equation": "C₅H₉O₂* + H* → tBuCOOH", "doubts": ["Some of these results are doubtful; see the notes after them."], "reaction_energy_with_the_by_product_in_the_gas_eV": {"r²SCAN+rVV10": 1.79, "rev-vdW-DF2": 1.45, "optB88-vdW": 1.68, "HSE06-D3(BJ)": 1.74}, "vibrations": "calculated", "log10_rate_per_molecule_per_second": {"r²SCAN+rVV10": [1.2, 3.2], "rev-vdW-DF2": [3.7, 5.3], "optB88-vdW": [-0.8, 2.8, 4.9], "HSE06-D3(BJ)": [3.3], "ωB97M-V": [-2.3, 1.2, 3.3]}, "notes_on_the_results": {"doubts": ["The step C₅H₉O₂* + H* → tBuCOOH uses up a cell's 2 remaining acidic H, so by itself it can take at most 2 of its 4 molecules, and only thins the layer.", "The layer is crowded, in that its weakest molecule gains 0.4 eV less than a lone one in r²SCAN+rVV10. Any one molecule's loss can relieve that, so a fast loss may only thin the layer."]}}, "loss_by_H₂O": {"equation": "C₅H₉O₂* + H₂O → tBuCOOH + OH*", "doubts": ["Some of these results are doubtful; see the notes after them."], "vibrations": "calculated", "notes_on_the_results": {"doubts": ["One of its bonds parts where no saddle was located, so its saddle is that of another stage.", "The layer is crowded, in that its weakest molecule gains 0.4 eV less than a lone one in r²SCAN+rVV10. Any one molecule's loss can relieve that, so a fast loss may only thin the layer."]}}}}, "precursor_on_a_full_layer": {"Cu(111)": {"cell": "1.48 nm², with 188 atoms in the slab and its layer, 2×2 k-points and a cutoff of 540 eV", "whole_molecule": {"held_by": "no bond or hydrogen bond, going by distances", "shortest_distances_Å": {"its H to an inhibitor's H": 2.27}, "height_of_its_Hf_above_the_undisturbed_layer's_highest_heavy_atom_Å": 4.0, "bader_charge_of_the_bound_molecule_e": 0.01, "binding_energy_eV": {"r²SCAN+rVV10": -0.62, "rev-vdW-DF2": -0.52, "optB88-vdW": -0.8, "spread": "0.28 eV (45%)"}, "vibrations": "estimated", "desorption": {"log10_rate_constant_per_second": {"r²SCAN+rVV10": ["at once", "at once", "at once"], "rev-vdW-DF2": ["at once", "at once", "at once"], "optB88-vdW": [10.9, 12.5, "at once"]}}}, "fastest_reaction_by_r²SCAN+rVV10_at_250_C": {"equation": "Hf(NMe₂)₄ → C₈H₂₃HfN₄* + H*, by C–H scission", "doubts": ["Some of these results are doubtful; see the notes after them."], "sort": "scission of one of its C–H bonds", "lengths_at_its_top_Å": {"C–H, parting": 1.83}, "reaction_energy_eV": {"r²SCAN+rVV10": 0.49, "rev-vdW-DF2": 0.82, "optB88-vdW": 0.45, "spread": "0.37 eV (76%)"}, "vibrations": "estimated", "notes_on_the_results": {"doubts": ["By r²SCAN+rVV10 at 250 °C its H could return within a second, so its rate holds only if that H is carried off.", "Its product has a HfC₈H₂₃N₄ with no bond to the face or the layer. Whether that would stay wasn't calculated.", "The search moved inhibitors by up to 3.6 Å across the face, and the energies include that. No barrier to those moves was calculated, so the layer may block more than this shows."]}}, "other_reactions": [{"equation": "Hf(NMe₂)₄ → Hf(NMe₂)₃* + NMe₂*", "doubts": ["Its way in between the inhibitors wasn't followed all the way from the gas, and may have a higher point.", "Some of these results are doubtful; see the notes after them."], "r²SCAN+rVV10": {"reaction_energy_eV": 1.5}, "notes_on_the_results": {"doubts": ["At 250 °C its product mostly falls back.", "Its saddle wasn't followed down to the reactants and the products.", "The search moved inhibitors by up to 4.3 Å across the face, and the energies include that. No barrier to those moves was calculated, so the layer may block more than this shows."]}}]}, "SiO₂": {"note": "These take the layer as given, though r²SCAN+rVV10 doesn't show it to stay at 250 or 350 °C.", "cell": "1.45 nm², with 157 atoms in the slab and its layer, 1×1 k-points and a cutoff of 540 eV", "whole_molecule": {"held_by": "no bond or hydrogen bond, going by distances", "shortest_distances_Å": {"its Hf to an inhibitor's H": 3.15}, "height_of_its_Hf_above_the_undisturbed_layer's_highest_heavy_atom_Å": 0.8, "bader_charge_of_the_bound_molecule_e": 0.03, "binding_energy_eV": {"r²SCAN+rVV10": -0.73, "rev-vdW-DF2": -0.71, "optB88-vdW": -1.14, "HSE06-D3(BJ)": -0.76, "ωB97M-V": -0.84, "spread": "0.43 eV (59%)"}, "vibrations": "estimated", "desorption": {"log10_rate_constant_per_second": {"r²SCAN+rVV10": [11.7, "at once", "at once"], "rev-vdW-DF2": [11.9, "at once", "at once"], "optB88-vdW": [6.8, 9.2, 10.8], "HSE06-D3(BJ)": [11.3, 12.8, "at once"], "ωB97M-V": [10.4, 12.1, "at once"], "spread": [5.1, null, null]}}}, "fastest_reaction_by_r²SCAN+rVV10_at_250_C": {"equation": "O–H* + Hf(NMe₂)₄ → O–Hf(NMe₂)₃* + HNMe₂", "doubts": ["Some of these results are doubtful; see the notes after them."], "sort": "exchange of its NMe₂ with the face's O–H", "lengths_at_its_top_Å": {"O–H, parting": 1.95, "H–N, forming": 1.03, "Hf–O, forming": 3.06}, "reaction_energy_with_the_by_product_in_the_gas_eV": {"r²SCAN+rVV10": -1.31, "rev-vdW-DF2": -1.0, "optB88-vdW": -1.49, "HSE06-D3(BJ)": -1.2, "ωB97M-V": -1.56, "spread": "0.56 eV (43%)"}, "desorption_barrier_of_the_by_product_eV": "The products lie under 0.1 eV higher apart than where the path ended, which may be a strained state.", "vibrations": "calculated and estimated", "log10_prefactor_per_second_at_250_C": 7.8, "notes_on_the_results": {"doubts": ["Its saddle wasn't followed down to the reactants and the products."]}}, "other_reactions": [{"equation": "[C₅H₉O₂]* + Hf(NMe₂)₄ → NMe₂* + [C₅H₉O₂]Hf(NMe₂)₃, where the inhibitor's group is in square brackets", "doubts": ["Some of these results are doubtful; see the notes after them."], "r²SCAN+rVV10": {"reaction_energy_with_the_by_product_in_the_gas_eV": -0.59}, "notes_on_the_results": {"doubts": ["Its saddle wasn't followed down to the reactants and the products.", "The surface without what leaves was built afresh from the undisturbed layer, which gave a lower form than the search's own. No path to that form was searched."]}}]}}, "precursor_on_a_layer_with_one_molecule_missing": {"Cu(111)": {"cell": "1.48 nm², with 172 atoms in the slab and its layer, 2×2 k-points and a cutoff of 540 eV", "doubts": ["Some of these results are doubtful; see the notes after them."], "not_searched": ["The products of scission of its Hf–NMe₂ bond didn't keep their bonds as DFT relaxed them."], "whole_molecule": {"held_by": "bonding of its Hf to the face's Cu and bonding of its N to the face's Cu", "shortest_distances_Å": {"its Hf to the face's Cu": 2.87}, "bader_charge_of_the_bound_molecule_e": 0.24, "binding_energy_eV": {"r²SCAN+rVV10": -1.83, "rev-vdW-DF2": -0.92, "optB88-vdW": -1.32, "spread": "0.91 eV (50%)"}, "vibrations": "estimated", "desorption": {"log10_prefactor_per_second_at_250_C": 25.1, "log10_rate_constant_per_second": {"rev-vdW-DF2": ["at once", "at once", "at once"], "optB88-vdW": [10.3, "at once", "at once"]}}}, "fastest_reaction_by_r²SCAN+rVV10_at_250_C": {"equation": "Hf(NMe₂)₄ → C₈H₂₃HfN₄* + H*, by C–H scission", "doubts": ["Its product was made from a whole precursor that had reached the metal, by moving one H atom, and no path to that form was searched.", "Some of these results are doubtful; see the notes after them."], "sort": "scission of one of its C–H bonds", "lengths_at_its_top_Å": {"C–H, parting": 1.81}, "reaction_energy_eV": {"rev-vdW-DF2": -0.52, "optB88-vdW": -0.83}, "vibrations": "estimated", "log10_prefactor_per_second_at_250_C": 16.6, "notes_on_the_results": {"doubts": ["By r²SCAN+rVV10 at 250 °C its H could return within a second, so its rate holds only if that H is carried off.", "The search moved inhibitors by up to 3.1 Å across the face, and the energies include that. No barrier to those moves was calculated, so the layer may block more than this shows."]}}, "other_reactions": [{"equation": "[C₅H₉O₂]* + Hf(NMe₂)₄ → NMe₂* + [C₅H₉O₂]Hf(NMe₂)₃*, where the inhibitor's group is in square brackets", "doubts": ["Some of these results are doubtful; see the notes after them."], "r²SCAN+rVV10": {"reaction_energy_eV": -1.57}, "notes_on_the_results": {"doubts": ["Its saddle wasn't followed down to the reactants and the products.", "Its product is a neutral HfC₁₁H₂₇N₃O₂ with no bond to the face or the layer, which could desorb. That wasn't calculated, so its rate isn't that of anything's staying, and leaves out any escape before that product falls back."]}}], "notes_on_the_results": {"doubts": ["The search moved inhibitors by up to 3.1 Å across the face, and the energies include that. No barrier to those moves was calculated, so the layer may block more than this shows."]}}, "SiO₂": {"note": "These take the layer as given, though r²SCAN+rVV10 doesn't show it to stay at 250 or 350 °C.", "cell": "1.45 nm², with 143 atoms in the slab and its layer, 1×1 k-points and a cutoff of 540 eV", "whole_molecule": {"held_by": "no bond or hydrogen bond, going by distances", "shortest_distances_Å": {"its H to the face's Si": 3.09}, "height_of_its_Hf_above_the_undisturbed_layer's_highest_heavy_atom_Å": -0.3, "bader_charge_of_the_bound_molecule_e": 0.03, "binding_energy_eV": {"r²SCAN+rVV10": -0.95, "rev-vdW-DF2": -0.85, "optB88-vdW": -1.32, "HSE06-D3(BJ)": -1.01, "ωB97M-V": -1.08, "spread": "0.47 eV (49%)"}, "vibrations": "estimated", "desorption": {"log10_prefactor_per_second_at_250_C": 19.1, "log10_rate_constant_per_second": {"r²SCAN+rVV10": [9.1, 11.0, 12.3], "rev-vdW-DF2": [10.3, 12.0, "at once"], "optB88-vdW": [4.7, 7.5, 9.3], "HSE06-D3(BJ)": [8.4, 10.5, 11.9], "ωB97M-V": [7.6, 9.8, 11.3], "spread": [5.6, 4.5, null]}}}, "other_reactions": [{"equation": "[C₅H₉O₂]* + Hf(NMe₂)₄ → NMe₂* + [C₅H₉O₂]Hf(NMe₂)₃, where the inhibitor's group is in square brackets", "doubts": ["Some of these results are doubtful; see the notes after them."], "r²SCAN+rVV10": {"reaction_energy_with_the_by_product_in_the_gas_eV": -0.67}, "notes_on_the_results": {"doubts": ["Its saddle wasn't followed down to the reactants and the products."]}}]}}, "comparison": {"about": "These are calculated steps on ideal slabs, and no forecast of whether or where a film grows, even where the methods agree. A rule that we built on such steps called 22 of 50 published cases of selective deposition rightly (44%), where always saying “no selectivity” gets 25. What follows comes from the same states as the rates above. The precursor's uptake is how often an empty site gains it for at least a second. Where the bound molecule stays that long, every collision is assumed to count, less any that a calculated saddle before that state turns back. Otherwise it's the collisions times the chance of its likeliest reaction that leaves its central atom there. It has a range where a product can fall back or carry that atom off, or where the whole molecule, if it ignored its neighbours, would fill most sites but leaves within a second, as the further step that uses that state up takes a second or no time. Where r²SCAN+rVV10 has a by-product leave within that second, its calculated exit is the further step, and gives no range. By our own criterion the inhibitor stays where a lone molecule takes the layer's form within 100 s at 100 Pa, and then can't return to the gas within a second. A form that loses an H to a metal, or an acidic one to a bare metallic nitride's N or a metal's adsorbed O (whose hop to the metal is assumed), stays instead unless it's over 0.2 eV uphill in free energy, with that H adsorbed or gone as H₂ at 0.1 Pa, and always where we lack the H's energy. The layer is then taken to be complete, unless heat removes one of its molecules, or takes one over the top of a scission on a metal (other than a β hydrogen's), within a second, which may only thin it, and the precursor then has no rate. Nor has it where a form that wouldn't last crosses such a top, or loses one of two fragments other than H, sooner than it returns to the gas. Otherwise, where no form stays the surface is taken to be clean, though a few molecules may still break there, and where only another form does, whose layer wasn't calculated, the precursor has no rate. A layer is full by our own cut-off on what a further molecule gains, and a missing molecule's site is as it was before the inhibitor came. Further bonds, cross-links and reactions of a molecule's leftover ligands are left out, and only a few sorts of loss were searched. A form that has given off a by-product is assumed not to return, though on a hydroxylated oxide it might, by taking a neighbouring OH's proton.", "the_inhibitor's_fate": {"Cu(111)": {"note": "These leave out a possible way of decomposing, which wasn't searched.", "r²SCAN+rVV10": ["stays", "stays", "stays"], "rev-vdW-DF2": ["stays", "stays", "stays but may not fill its layer"], "optB88-vdW": ["stays", "stays", "stays"]}, "SiO₂": {"r²SCAN+rVV10": ["stays", "is thinned by heat", "is thinned by heat"], "rev-vdW-DF2": ["is thinned by heat", "is thinned by heat", "is thinned by heat"], "optB88-vdW": ["reacts too slowly to stay", "is thinned by heat", "is thinned by heat"], "HSE06-D3(BJ)": ["reacts too slowly to stay", "is thinned by heat", "is thinned by heat"], "ωB97M-V": ["stays", "is thinned by heat", "is thinned by heat"]}}, "at_250_C": {"the inhibitor": "By r²SCAN+rVV10, on Cu(111) the inhibitor stays, and on SiO₂ it is thinned by heat. On Cu(111) the layer's form lasts only if the H that it loses is carried off. On Cu(111) H₂O removes a better-held molecule of the layer in very roughly 10^-1 s (C₅H₉O₂* + H₂O → tBuCOOH + OH*, +0.6 eV). What that leaves can differ from the calculated gap. On Cu(111) the layer may decompose far sooner than calculated, by a scission that wasn't searched. On SiO₂ heat removes a better-held molecule of the layer in about 10^-1 s (C₅H₉O₂* + H* → tBuCOOH, +1.8 eV), but that uses up the acidic H, and so only thins it. What that leaves can differ from the calculated gap. On SiO₂ H₂O removes a better-held molecule of the layer in very roughly 10^1 s (C₅H₉O₂* + H₂O → tBuCOOH + OH*, +0.3 eV). What that leaves can differ from the calculated gap."}}, "run_times": {"about": "Measured hours of all the calculations that this pair draws on, most of which other records share. A card is a GPU.", "programs": ["dft", "dft", "PET-MAD-S 1.6.0", "dft-python", "simple-dftd3 1.7"], "r²SCAN+rVV10": {"core_hours": 1432.2}, "rev-vdW-DF2": {"core_hours": 235.34}, "optB88-vdW": {"core_hours": 240.51}, "HSE06-D3(BJ)": {"core_hours": 46.2, "card_hours": 0.14}, "ωB97M-V": {"core_hours": 94.24, "card_hours": 0.28}, "searches, and other runs": {"core_hours": 977.62, "card_hours": 0.33}}}